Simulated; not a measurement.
{"formula": "PuVO3", "space_group": "P-1", "property": "refractive index and optical absorption", "method": {"name": "r²SCAN+U by independent particles, moved to HSE06's gap, without excitons, local fields, phonons or spin–orbit coupling", "program": "dft", "known_error": "In our test on PbTe, whose gap spin–orbit coupling nearly closes, this method falsely made it a solar cell of 28% efficiency."}, "notes": ["Spin–orbit coupling, which is left out, splits a partly filled f shell, and may change the gap and this spectrum markedly.", "HSE06 can hold up moments and open a false gap in a compound that is really a metal, as many with one d electron or a mixed valence are.", "The onsets share the error of HSE06's gap. We have no test on such magnets, and in our tests on four magnetic dioxides of actinides HSE06 missed the measured gap by 0.3 eV on average.", "The remaining notes are on the crystal's structure and ground state.", "A partly filled 5f shell has several states in r²SCAN, and a calculation can end in one that is up to 0.1 eV per atom above the lowest, with another gap and another ranking of the magnetic orders.", "r²SCAN puts the filled 5f levels of plutonium too high and the empty ones too low, so the real gap may be much wider than r²SCAN's, as it was by 1.5 to 2 eV in our tests of three dioxides.", "The ground state's band edges weren't searched for again with spin–orbit coupling, so its gap with that may be too wide. The ground state's two gaps alone don't show whether spin–orbit coupling has inverted the bands.", "With spin–orbit coupling a gap in r²SCAN+U is usually too narrow, unless the bands are inverted, so it needn't be nearer the real one than the gap without.", "r²SCAN+U can choose the wrong magnetic order, or give one to a crystal that really has none.", "With a U, an order of the d orbitals can distort a crystal far more than it really does."], "caution": "Some of these results are doubtful; see the notes after them.", "structure": {"cell": {"a": 5.506, "b": 5.597, "c": 7.642, "alpha": 90.22, "beta": 90.23, "gamma": 90.1}, "sites": [["Pu", "2i", 0.0031, 0.5432, 0.25], ["Pu", "2i", 0.4935, 0.0447, 0.25], ["V", "1a", 0, 0, 0], ["V", "1b", 0, 0, 0.5], ["V", "1e", 0.5, 0.5, 0], ["V", "1h", 0.5, 0.5, 0.5], ["O", "2i", 0.0809, 0.0182, 0.7507], ["O", "2i", 0.1894, 0.3009, 0.0405], ["O", "2i", 0.1975, 0.3108, 0.4603], ["O", "2i", 0.3013, 0.8091, 0.4604], ["O", "2i", 0.3101, 0.7994, 0.0386], ["O", "2i", 0.4217, 0.5193, 0.7502]], "relaxed_in": "r²SCAN+U (U = 1 eV on V)", "starting_structure": "a calculated one from the Materials Project"}, "values": {"refractive_index_at_long_wavelengths": 2.42, "electronic_permittivity": 5.85, "refractive_index_at_589_nm": 2.64, "refractive_index_at_589_nm_by_polarisation": {"nearly perpendicular to the ac plane": 2.44, "at 25° from a": 2.57, "at 25° from c": 2.89}, "birefringence_at_long_wavelengths": 0.254, "birefringence_at_589_nm": 0.448, "abbe_number": null, "onset_of_direct_absorption_at_1_per_μm_eV": 2.53, "onset_above_band_gap_eV": 0.04, "onset_of_direct_absorption_at_10_per_μm_eV": 2.58, "direct_absorption_at_589_nm_per_μm": 0, "efficiency_of_an_ideal_solar_cell_0.5_μm_thick_by_direct_absorption_percent": 11.7}, "ground_state": {"method": "r²SCAN+U", "program": "dft", "energy_above_hull_meV_per_atom": 0, "magnetic_order": "antiferromagnetic"}, "notes_on_the_results": {"notes": ["Spin–orbit coupling takes much of r²SCAN+U's gap, so this spectrum, which lacks it, may be far from the real one.", "Every transition is moved up by 2.05 eV, which makes the least direct gap 2.53 eV, as in HSE06. The band gap in HSE06 is 2.50 eV, and without phonons nothing is absorbed between the two.", "The transition across r²SCAN+U's least direct gap is forbidden or nearly so: its Kane energy 2|p|²/m is under 0.01 eV. No transition at that point up to 3.0 eV higher has a mean Kane energy of 1 eV. But absorption is strong just above that gap, so the transition across the least direct gap doesn't describe the edge.", "The polarisations' onsets lie close together: their spread, from where one reaches 1 per μm to where all do, is 0.02 eV.", "Up to 10 eV, the mean ε₂, smoothed by 0.1 eV, has peaks of 3.7 at 2.7 eV, 5.9 at 3.6 eV and 3.8 at 6.7 eV.", "The mean index rises by 0.6875 from 656 to 486 nm, for an Abbe number of 2.4, which doesn't count, since the crystal absorbs at or near those wavelengths.", "Sunlight (AM1.5G) offers 6.3 mA/cm² above the band gap of 2.50 eV, of which a film 500 nm thick on a mirror, with no reflection at its front, absorbs 5.8. With only the radiative loss of a perfect absorber with that gap, a film's efficiency would be 11.7%. That is as uncertain as the absorption near the edge.", "The shift exceeds the gap that it corrects, so the strength of the absorption near the edge is uncertain. Where that absorption is strong, the index is uncertain too, even at long wavelengths. In a magnet one shift for all transitions is crude, and those within an ion's own shell, which colour many such crystals, are missing. With Pu, spin–orbit coupling could lower the edge by anything from almost nothing to about 1.2 eV, and no value from this spectrum is corrected for that. If p, d or f levels of Pu form a band edge, spin–orbit coupling mixes them, which can brighten a weak or forbidden transition, though not one that parity forbids. r²SCAN+U misplaces the f levels of Pu, so the transitions from or to them are unreliable.", "The remaining notes are on the crystal's structure and ground state.", "The crystal's structure is within 0.1 Å of space group Pnma.", "The crystal's relaxation began in space group Pnma with 20 atoms in the primitive cell, and didn't keep that symmetry.", "The ground state's moments on plutonium are the spins alone, without the orbital moments that spin–orbit coupling brings. The real moments on plutonium, and their order, may be quite different, or they may vanish."]}, "run_times": {"this_property": ["HSE06 single point with band energies, 2 runs (40 atoms, 16 k-points, bands at 1 k-point, spin-polarised): 13 to 31 min each on 32 vCPUs (AMD EPYC).", "PBEsol+U single point, 2 runs (40 atoms, 8 k-points, spin-polarised): 31 s to 3.2 min each on 4 vCPUs.", "PBEsol+U search for the lowest filling of the orbitals (40 atoms, 8 k-points, spin-polarised, light settings): 4.8 min on 16 vCPUs (Intel Xeon).", "r²SCAN+U single point with independent-particle optics, 2 runs (40 atoms, 90 k-points, spin-polarised): 7.3 min (1 k-point for the optics, 181 empty bands) and 95 min (243 empty bands, k·p interpolation between the k-points) on 16 vCPUs (Intel Xeon).", "Together these used 52 vCPU-hours."]}}